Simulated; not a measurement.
{"formula": "ScZrTi", "space_group": "P-3m1", "property": "a calculation that gave no result", "of": {"calculation": "magnetocrystalline anisotropy", "settings": {"functional": "r2SCAN", "self-consistent": false}}, "method": {"name": "magnetocrystalline anisotropy, for the crystal as relaxed in r²SCAN", "program": "dft"}, "notes": ["The remaining notes are on the crystal's structure and ground state.", "r²SCAN can give a metal moments that are too large, or that the real one lacks, and can choose the wrong order."], "caution": "The crystal's structure or ground state is in some doubt; see the notes after the results.", "structure": {"cell": {"a": 3.165, "c": 15.057}, "sites": [["Sc", "2d", "1/3", "2/3", 0.0907], ["Zr", "2d", "1/3", "2/3", 0.7314], ["Ti", "2d", "1/3", "2/3", 0.4276]], "relaxed_in": "r²SCAN", "starting_structure": "a calculated one from the Alexandria database"}, "ground_state": {"method": "r²SCAN", "program": "dft", "energy_above_hull_meV_per_atom": 83, "magnetic_order": "ferromagnetic", "kind_of_order_is_decided_in_this_method": false}, "notes_on_the_results": {"notes": ["The anisotropy is not settled, since the spins' response to spin–orbit coupling could not be solved.", "The remaining notes are on the crystal's structure and ground state.", "The magnetic order is undecided, since the lowest states are too close to rank with confidence."]}, "run_times": {"this_calculation": ["r²SCAN single point with force-theorem magnetic anisotropy, stopped by an error (6 atoms, 288 k-points, spin-polarised): 22 s on 16 vCPUs (Intel Xeon)."]}}